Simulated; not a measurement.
{"formula": "NbNi2Te2Se", "space_group": "P2_1/m", "property": "relaxed structure and formation energy", "method": {"name": "r²SCAN+rVV10", "program": "dft", "known_error": "On layered crystals in our tests, it missed measured formation enthalpies by 0.08 eV per atom and volumes by 1.9% on average. Its competing phases and elements may have used any of our builds. Put on one zero, their energies agreed within 0.13 meV per atom in nine of ten, but about one magnetic run in fifty ended in another state."}, "notes": ["A learned potential took the relaxation's first steps, and DFT finished it. No distortion of lower symmetry was looked for, except any that an order of spins or orbitals brings, so the crystal may be unstable against one.", "The values with spin–orbit coupling rest on a further run, with no atom moved. All the others leave it out.", "The hull is built from a list of measured and predicted phases of these elements, in the same method. Most of those were relaxed by a learned potential and then loosely by DFT, which in a few left the potential's cell as it was.", "In our tests the cohesive energies of 22 transition metals missed by 0.4 eV per atom on average, and a compound carries its elements' errors in proportion.", "The states at the Fermi level are averaged over about 0.1 eV.", "A label such as Ni1 counts that element's sites, in the structure's order.", "Our list of phases has no other structure of this formula, so none was compared."], "structure": {"cell": {"a": 7.516, "b": 3.559, "c": 10.044, "beta": 106.19}, "sites": [["Ni", "2e", 0.047, 0.25, 0.4302], ["Ni", "2e", 0.5961, 0.25, 0.0908], ["Nb", "2e", 0.2204, 0.25, 0.6932], ["Te", "2e", 0.5867, 0.25, 0.8319], ["Te", "2e", 0.9483, 0.25, 0.1661], ["Se", "2e", 0.7383, 0.25, 0.4959]], "relaxed_in": "r²SCAN+rVV10", "before_relaxation": {"source": "a calculated one from the Open Quantum Materials Database", "space_group": "P2_1/m", "cell": {"a": 7.5, "b": 3.575, "c": 10.329, "beta": 107.11}, "sites": [["Ni", "2e", 0.0509, 0.25, 0.4329], ["Ni", "2e", 0.5965, 0.25, 0.09], ["Nb", "2e", 0.2217, 0.25, 0.6942], ["Te", "2e", 0.5923, 0.25, 0.8367], ["Te", "2e", 0.9544, 0.25, 0.1722], ["Se", "2e", 0.7307, 0.25, 0.4885]]}}, "values": {"formation_energy_eV_per_atom": -0.471, "energy_above_hull_meV_per_atom": 38, "cohesive_energy_eV_per_atom": 4.52, "band_gap_eV": 0.0, "states_at_fermi_level_per_eV_per_atom": 0.42, "unenhanced_sommerfeld_coefficient_mJ_per_K2_per_mol_of_atoms": 1.0, "density_g_per_cm3": 7.01, "volume_Å3_per_atom": 21.5, "magnetic_order": "none", "formation_energy_with_spin_orbit_eV_per_atom": -0.466, "band_gap_with_spin_orbit_eV": 0.0, "states_at_fermi_level_with_spin_orbit_per_eV_per_atom": 0.43, "dimensions_of_bonding": 2, "is_polar": false, "nearest_neighbours_Å": {"Ni–Se": 2.38, "Ni–Te": 2.5, "Ni–Nb": 2.6}, "neighbours": {"Ni1": "3 Se (2 at 2.38 and 1 at 2.58 Å), 2 Ni at 2.49 Å, 1 Te at 2.55 Å and 3 Nb (1 at 2.60 and 2 at 2.71 Å) [NiSe₃Te tetrahedron, angles 97 to 120°]", "Ni2": "4 Te (2 at 2.50, 1 at 2.54 and 1 at 2.58 Å), 2 Ni at 2.67 Å and 2 Nb at 2.85 Å [NiTe₄ tetrahedron, angles 91 to 122°]", "Nb": "5 Ni (1 at 2.60, 2 at 2.71 and 2 at 2.85 Å), 2 Se at 2.68 Å and 3 Te (1 at 2.72 and 2 at 2.79 Å) [1 more Se at 3.61 Å]", "Te1": "3 Ni (2 at 2.50 and 1 at 2.58 Å) and 1 Nb at 2.72 Å", "Te2": "2 Ni at 2.54 and 2.55 Å and 2 Nb at 2.79 Å", "Se": "3 Ni (2 at 2.38 and 1 at 2.58 Å) and 2 Nb at 2.68 Å"}, "shortest_distances_of_other_pairs_Å": {"Nb–Nb": 3.56}, "lowest_mixture_of_other_formulas": [{"formula": "NbNi2Te3", "space_group": "P2_1/m", "share_of_atoms": 0.5, "formation_energy_eV_per_atom": -0.421, "structure_is_by_analogy": true}, {"formula": "NiNb4Se8", "space_group": "P6_3/mmc", "share_of_atoms": 0.271, "formation_energy_eV_per_atom": -0.969, "structure_is_from": "the Materials Project"}, {"formula": "Ni3Te2", "space_group": "R32", "share_of_atoms": 0.208, "formation_energy_eV_per_atom": -0.168, "structure_is_by_analogy": true}, {"formula": "Ni", "share_of_atoms": 0.021}], "energy_above_that_mixture_meV_per_atom": 38}, "notes_on_the_results": {"notes": ["Through its 1 Te and 3 Se, Ni1 shares edges with 2 Ni and 3 Nb, and corners with 3 Ni (Ni–Se/Te–Ni 97 to 107°) and 2 Nb. Through its 4 Te, Ni2 shares edges with 2 Ni and 2 Nb, and corners with 3 Ni (Ni–Te–Ni 91 to 107°) and 1 Nb. Through its 3 Te and 2 Se, Nb shares edges with 5 Ni and 2 Nb, and corners with 3 Ni.", "The strongest bonds, judged by their lengths, form layers, and the shortest contact between those is Te–Se at 3.85 Å.", "The formation energy is relative to ferromagnetic fcc Ni, bcc Nb, trigonal Te and trigonal Se.", "The Ni₃Te₂ in the mixture lies 9 meV per atom below a measured form, which is in space group P2_1/m (COD 1533591).", "No lower state came from starting with parallel or opposed spins."]}, "run_times": {"relaxation_and_ground_state": ["The learned potential PET-OMat, first guess at the structure, which DFT may not use (12 atoms): 9 s on 4 vCPUs (AMD EPYC).", "r²SCAN+rVV10 single point, 2 runs (12 atoms): 11 s (120 k-points, light settings) and 18 s (48 k-points, spin-polarised) on 4 vCPUs (AMD EPYC).", "r²SCAN+rVV10 single point, 16 runs (light settings): from 5 s (12 atoms, 144 k-points) to 77 s (24 atoms, 72 k-points, spin-polarised) on 16 vCPUs, summing to 5.8 min.", "r²SCAN+rVV10 relaxation, 2 runs (12 atoms): 16 s (144 k-points, 8 steps) and 36 s (336 k-points, 5 steps) on 16 vCPUs.", "r²SCAN+rVV10 single point with band energies (12 atoms, 168 k-points, bands at 261 k-points): 25 s on 16 vCPUs (AMD EPYC).", "r²SCAN+rVV10 single point with density of states (12 atoms, 70 k-points, 560-point k-mesh for the density of states): 13 s on 16 vCPUs (AMD EPYC).", "r²SCAN+rVV10+SOC single point with density of states (12 atoms, 70 k-points, 560-point k-mesh for the density of states): 32 s on 16 vCPUs (AMD EPYC).", "Together these used 2.1 vCPU-hours."]}}